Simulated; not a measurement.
{"material": "amorphous SiO₂/largely crystalline HfO₂ with an oxide layer of 50% Mo and 50% Tm", "family": "dipole layers between amorphous silica and largely crystalline hafnia", "design": {"dopant": "Mo", "codopant": "Tm", "share": 50}, "added_cations_1e14_per_cm2": {"Mo": 3.63, "Tm": 3.63}, "method": "Learned potentials made this structure. NEP89 quenched the two films, and PET-MAD relaxed them, and then, with every mass set to 25 u, melted the middle of the stack at 5000 K, held it at 3200 K for 4.5 ps, cooled it to 1400 K in 9 ps and then to 100 K, and relaxed it. r²SCAN in our DFT code at 500 eV (PAW, Γ point, dipole correction) then relaxed it for up to 12 steps, towards 0.12 eV/Å. Atoms tagged 0 stayed where the potentials put them, and those tagged 2 moved as one body. The undoped stacks' and crystalline oxides' values were calculated beforehand in our DFT code, with the same PAW files. A threshold shift is the vacuum step of a blank, which is the same stack with a layer of HfO₂, less this stack's. The learned potential is poor for open 4f shells, so it melted Lu in place of Tm, and only the DFT relaxation tells the two apart. There Tm is trivalent, with its 4f electrons held in the core, so their levels are left out of the gap.", "check_against_measurements": "This method missed its check: for six elements, differences between mean shifts were 0.32 V off, where 0.25 was allowed and predicting no change gives 0.44. That supports a large change's direction, and not its size. The other quantities are unchecked. No measured shift was compared for Mo. No measured shift was compared for Tm.", "limits": "There is no silicon channel, gate metal or fixed charge, and the layer was put at the interface by hand. The potentials have no explicit long-range electrostatics. PET-MAD's energies favour large dipoles more than r²SCAN's do, so it probably exaggerates differences between layers. The slab's free faces can set its gap. The melt's height is fixed by an assumed volume for each oxide, which the added thickness mostly repeats.", "note": "This is one small glass. Its step scatters from glass to glass by 0.6 to 1.2 V, depending on the layer, so only the mean of many is a prediction. A state's shares are as our DFT code divides it among the atoms, and another division would give other shares.", "caution": "Some of these results are doubtful; see the notes after them.", "zero_of_the_shifts": "The blank only adds HfO₂ to HfO₂, which should shift nothing, yet its vacuum step lies 0.26 ± 0.05 V from that of the stack with no layer, for an unknown cause. So the zero of these shifts is unsure by about that much, and those from the blank were mostly more negative than the measured ones. This layer's mean shift is negative from the blank and positive from the stack with no layer, so the calculation doesn't show which way it moves a threshold.", "threshold_shift_of_all_cells_V": {"mean": -0.023, "standard_error": 0.073, "cells": 126, "mean_from_the_stack_with_no_layer": 0.239}, "r2SCAN": {"vacuum_step_hafnia_less_silica_eV": -1.977, "slab_gap_eV": 2.032, "highest_filled_state_shares": {"O": 0.93, "Si": 0.01, "Hf": 0.0, "Tm": 0.06, "Mo": 0.0}, "lowest_empty_state_shares": {"O": 0.37, "Si": 0.0, "Hf": 0.05, "Tm": 0.0, "Mo": 0.58}, "threshold_shift_V": 0.186, "largest_force_left_eV_per_angstrom": 0.113, "dopants": {"Mo": {"effective_coordination_number": 4.07, "oxygen_bond_angstrom": 1.79, "share_of_its_oxygens_on_Si": 0.0, "share_of_its_oxygens_on_Hf": 0.5}, "Tm": {"effective_coordination_number": 4.29, "oxygen_bond_angstrom": 2.142, "share_of_its_oxygens_on_Si": 0.71, "share_of_its_oxygens_on_Hf": 0.14}}, "Si_O_Si_bridges": 40, "oxygens_on_one_Si": 16, "O_O_bonds": 0}, "structure_from_the_learned_potentials": {"cell_angstrom": [10.5, 10.5, 30.0], "elements": "O O Si O Si O Si O O O O Si O Si O O Si O O O O O O Si O O O O Si O O O Si Si Si O O Si O O Si O Si O O Si Si O O Si O Si Si O Si Si O O O O O O O O O O O Si O O Si Si Hf O O Hf O Hf Hf O O O O O O Hf O Hf O O O O O Hf Hf O Hf Hf O O Hf Hf O O Hf Hf Hf O O Hf O Hf O O O O O O Hf Hf O O O Hf O Hf O O O O O O O O O O O O Hf O O O Hf Hf Tm O Mo O O Tm O Tm O O O O Mo O O O Tm O O Mo O O O Mo O O", "tags": "11100011000100101010111111001111011110100100110001010000101110011011010122222211221222221121222212211121121121211122221212121121112111112112112111111111111111111111111111", "positions_angstrom": [[7.506, 2.994, 10.326], [5.202, 4.318, 10.1], [1.077, 8.128, 11.414], [10.055, 2.446, 8.996], [4.059, 4.326, 6.046], [10.076, 6.903, 7.838], [4.148, 5.169, 11.05], [8.746, 1.902, 12.524], [9.13, 8.247, 5.96], [6.52, 6.773, 7.801], [8.006, 0.011, 5.892], [5.012, 0.391, 11.464], [5.602, 4.932, 5.98], [1.937, 6.441, 5.738], [1.128, 7.6, 9.835], [5.473, 0.71, 6.629], [5.548, 7.857, 11.588], [7.048, 4.171, 8.033], [6.791, 7.58, 12.516], [9.766, 10.467, 7.744], [8.639, 0.636, 10.29], [5.656, 8.042, 9.966], [4.657, 0.734, 9.916], [3.239, 1.426, 9.471], [3.019, 2.992, 9.729], [5.511, 8.822, 15.138], [3.003, 5.303, 5.2], [2.064, 6.485, 7.364], [7.826, 1.732, 11.258], [4.537, 6.579, 11.738], [1.145, 1.06, 12.668], [5.075, 9.385, 11.967], [3.913, 1.186, 6.473], [8.679, 6.248, 10.389], [6.754, 4.246, 9.674], [6.312, 1.28, 11.838], [2.986, 5.507, 9.963], [9.46, 9.825, 6.254], [7.199, 5.547, 10.549], [7.665, 1.368, 8.086], [1.809, 9.397, 5.996], [8.235, 7.636, 9.611], [6.841, 5.403, 6.978], [6.835, 9.361, 8.005], [5.556, 1.158, 14.644], [10.473, 3.907, 9.564], [6.793, 7.977, 8.86], [0.389, 10.054, 5.47], [3.007, 0.001, 5.763], [1.985, 4.08, 15.369], [3.948, 2.685, 5.754], [2.685, 4.356, 8.869], [1.074, 7.456, 8.199], [0.328, 6.162, 5.433], [9.141, 1.09, 8.76], [9.542, 6.713, 6.311], [3.135, 3.221, 14.676], [3.537, 4.511, 7.527], [1.129, 4.326, 8.501], [3.654, 4.114, 12.185], [9.375, 5.09, 9.463], [3.166, 1.264, 7.918], [1.465, 8.93, 7.559], [9.148, 6.171, 14.95], [0.518, 3.791, 11.049], [2.218, 7.992, 5.234], [10.285, 8.993, 11.778], [9.018, 6.109, 16.611], [8.254, 5.712, 6.198], [2.037, 0.698, 10.254], [6.946, 0.243, 7.135], [2.24, 0.247, 11.814], [9.862, 8.877, 24.362], [2.859, 2.379, 22.793], [8.108, 4.783, 24.789], [8.111, 0.969, 23.274], [9.857, 2.382, 22.791], [4.61, 0.969, 23.277], [0.672, 6.376, 14.272], [2.466, 5.076, 18.309], [2.859, 7.627, 22.777], [1.111, 10.021, 24.794], [2.56, 8.926, 17.187], [8.114, 10.026, 24.795], [9.861, 5.1, 22.974], [6.361, 8.878, 24.366], [6.359, 10.354, 22.985], [1.112, 6.215, 23.257], [8.168, 3.512, 20.66], [0.966, 3.466, 20.203], [4.607, 10.025, 24.8], [0.95, 7.738, 19.14], [9.866, 7.628, 22.774], [2.861, 3.633, 24.375], [6.36, 3.636, 24.37], [8.108, 2.34, 24.746], [4.357, 5.316, 19.4], [9.859, 3.634, 24.373], [9.862, 10.354, 22.978], [8.418, 7.517, 17.139], [1.91, 6.994, 17.428], [7.714, 4.949, 19.309], [4.612, 2.338, 24.75], [1.022, 7.912, 15.593], [6.503, 7.679, 20.628], [1.111, 0.968, 23.273], [9.855, 2.244, 20.725], [1.277, 6.511, 21.226], [1.11, 7.579, 24.733], [9.972, 7.06, 20.494], [1.111, 4.777, 24.79], [7.857, 9.044, 18.213], [3.515, 7.159, 18.81], [2.998, 9.687, 19.824], [6.361, 5.101, 22.969], [8.113, 7.585, 24.728], [6.356, 2.38, 22.79], [2.862, 5.098, 22.976], [2.699, 7.804, 20.506], [8.111, 6.218, 23.255], [0.098, 5.91, 17.086], [4.612, 4.782, 24.791], [8.009, 6.266, 21.099], [2.86, 8.876, 24.365], [1.042, 1.145, 21.182], [0.655, 4.2, 18.325], [1.106, 2.334, 24.747], [3.579, 4.155, 20.683], [9.704, 2.571, 18.575], [1.196, 3.401, 16.586], [6.362, 7.63, 22.776], [8.571, 2.075, 15.994], [7.774, 9.931, 13.912], [10.455, 10.303, 14.975], [2.342, 9.149, 11.744], [8.177, 4.915, 17.317], [4.614, 7.584, 24.728], [8.58, 8.435, 19.998], [6.485, 2.208, 20.584], [2.86, 10.352, 22.981], [1.754, 0.643, 16.908], [5.905, 3.884, 19.459], [4.611, 6.216, 23.256], [2.74, 2.397, 20.725], [7.675, 5.902, 13.234], [9.277, 6.245, 11.873], [3.11, 0.082, 18.199], [6.272, 6.367, 19.124], [6.399, 4.364, 13.59], [4.986, 2.981, 13.584], [2.7, 10.036, 14.476], [9.647, 0.064, 12.971], [1.326, 6.961, 12.558], [7.284, 10.386, 16.74], [9.369, 10.439, 18.089], [7.079, 1.743, 18.584], [1.51, 9.809, 15.637], [6.22, 9.11, 19.354], [9.759, 5.422, 19.42], [3.687, 1.019, 12.257], [1.728, 3.184, 12.507], [2.903, 1.775, 18.824], [4.557, 6.736, 21.044], [6.478, 10.211, 15.061], [4.651, 1.453, 21.087], [2.273, 5.716, 15.595], [8.142, 1.056, 21.116], [8.543, 1.489, 17.576], [4.653, 0.147, 17.558], [0.879, 4.345, 14.109]]}, "structure_after_r2SCAN": {"cell_angstrom": [10.5, 10.5, 30.0], "elements": "O O Si O Si O Si O O O O Si O Si O O Si O O O O O O Si O O O O Si O O O Si Si Si O O Si O O Si O Si O O Si Si O O Si O Si Si O Si Si O O O O O O O O O O O Si O O Si Si Hf O O Hf O Hf Hf O O O O O O Hf O Hf O O O O O Hf Hf O Hf Hf O O Hf Hf O O Hf Hf Hf O O Hf O Hf O O O O O O Hf Hf O O O Hf O Hf O O O O O O O O O O O O Hf O O O Hf Hf Tm O Mo O O Tm O Tm O O O O Mo O O O Tm O O Mo O O O Mo O O", "tags": "11100011000100101010111111001111011110100100110001010000101110011011010122222211221222221121222212211121121121211122221212121121112111112112112111111111111111111111111111", "positions_angstrom": [[7.491, 2.966, 10.31], [5.238, 4.395, 10.041], [1.158, 8.055, 11.377], [10.055, 2.446, 8.996], [4.059, 4.326, 6.046], [10.076, 6.903, 7.838], [4.189, 5.175, 11.043], [8.706, 1.892, 12.535], [9.13, 8.247, 5.96], [6.52, 6.773, 7.801], [8.006, 0.011, 5.892], [5.014, 0.347, 11.451], [5.602, 4.932, 5.98], [1.937, 6.441, 5.738], [1.135, 7.539, 9.816], [5.473, 0.71, 6.629], [5.582, 7.834, 11.6], [7.048, 4.171, 8.033], [6.836, 7.51, 12.495], [9.766, 10.467, 7.744], [8.644, 0.62, 10.298], [5.668, 8.032, 9.978], [4.644, 0.656, 9.903], [3.247, 1.398, 9.469], [3.065, 2.972, 9.764], [5.573, 8.644, 15.113], [3.003, 5.303, 5.2], [2.064, 6.485, 7.364], [7.818, 1.72, 11.252], [4.546, 6.583, 11.746], [1.154, 0.958, 12.649], [5.141, 9.366, 12.006], [3.913, 1.186, 6.473], [8.742, 6.251, 10.372], [6.794, 4.254, 9.671], [6.28, 1.29, 11.818], [2.992, 5.484, 9.985], [9.46, 9.825, 6.254], [7.29, 5.496, 10.622], [7.665, 1.368, 8.086], [1.809, 9.397, 5.996], [8.234, 7.62, 9.606], [6.841, 5.403, 6.978], [6.835, 9.361, 8.005], [5.565, 0.991, 14.62], [10.494, 3.897, 9.56], [6.793, 7.977, 8.86], [0.389, 10.054, 5.47], [3.007, 0.001, 5.763], [2.067, 3.906, 15.225], [3.948, 2.685, 5.754], [2.711, 4.337, 8.881], [1.074, 7.456, 8.199], [0.328, 6.162, 5.433], [9.141, 1.09, 8.76], [9.542, 6.713, 6.311], [3.215, 3.03, 14.564], [3.537, 4.511, 7.527], [1.162, 4.284, 8.501], [3.786, 4.079, 12.164], [9.397, 5.08, 9.432], [3.166, 1.264, 7.918], [1.465, 8.93, 7.559], [9.28, 5.987, 14.842], [0.521, 3.776, 11.048], [2.218, 7.992, 5.234], [10.4, 8.937, 11.809], [9.17, 5.938, 16.495], [8.254, 5.712, 6.198], [2.018, 0.72, 10.256], [6.946, 0.243, 7.135], [2.241, 0.156, 11.783], [10.04, 8.734, 24.213], [3.036, 2.237, 22.645], [8.285, 4.641, 24.64], [8.289, 0.827, 23.125], [10.035, 2.239, 22.642], [4.787, 0.827, 23.128], [0.765, 6.202, 14.113], [2.632, 4.904, 18.156], [3.037, 7.485, 22.628], [1.288, 9.879, 24.645], [2.671, 8.769, 17.027], [8.291, 9.883, 24.646], [10.039, 4.957, 22.826], [6.539, 8.736, 24.217], [6.537, 10.212, 22.836], [1.29, 6.072, 23.108], [8.35, 3.329, 20.526], [1.135, 3.295, 20.078], [4.785, 9.882, 24.651], [1.116, 7.552, 18.984], [10.043, 7.485, 22.626], [3.039, 3.49, 24.226], [6.538, 3.493, 24.221], [8.286, 2.197, 24.597], [4.52, 5.152, 19.244], [10.037, 3.491, 24.224], [10.04, 10.211, 22.83], [8.564, 7.35, 16.999], [2.066, 6.819, 17.256], [7.879, 4.781, 19.19], [4.79, 2.195, 24.602], [1.116, 7.721, 15.47], [6.674, 7.515, 20.471], [1.288, 0.826, 23.124], [10.034, 2.061, 20.57], [1.451, 6.364, 21.085], [1.288, 7.436, 24.584], [10.152, 6.884, 20.337], [1.289, 4.635, 24.642], [8.02, 8.886, 18.071], [3.68, 6.994, 18.647], [3.117, 9.526, 19.633], [6.538, 4.958, 22.82], [8.291, 7.443, 24.579], [6.534, 2.238, 22.641], [3.04, 4.955, 22.828], [2.866, 7.649, 20.326], [8.289, 6.076, 23.106], [0.239, 5.747, 16.989], [4.79, 4.639, 24.642], [8.179, 6.099, 20.958], [3.038, 8.734, 24.216], [1.221, 0.976, 21.041], [0.821, 4.04, 18.196], [1.284, 2.192, 24.598], [3.726, 3.99, 20.512], [9.887, 2.396, 18.432], [1.272, 3.236, 16.444], [6.54, 7.488, 22.627], [8.774, 1.901, 15.848], [7.772, 9.825, 13.815], [10.503, 10.113, 14.906], [2.441, 9.082, 11.587], [8.337, 4.74, 17.202], [4.792, 7.442, 24.579], [8.748, 8.244, 19.835], [6.664, 2.032, 20.425], [3.038, 10.21, 22.832], [1.972, 0.495, 16.658], [6.075, 3.726, 19.363], [4.789, 6.074, 23.107], [2.916, 2.22, 20.564], [7.74, 5.787, 13.139], [9.399, 6.278, 11.83], [3.242, -0.081, 18.007], [6.447, 6.209, 18.976], [6.453, 4.282, 13.6], [5.094, 2.847, 13.514], [2.7, 9.771, 14.22], [9.658, 0.034, 12.921], [1.489, 6.874, 12.47], [7.428, 10.238, 16.63], [9.544, 10.261, 17.958], [7.267, 1.616, 18.432], [1.591, 9.61, 15.471], [6.395, 8.975, 19.236], [9.925, 5.234, 19.307], [3.675, 0.973, 12.222], [1.885, 3.042, 12.331], [3.026, 1.61, 18.655], [4.722, 6.572, 20.892], [6.511, 10.054, 15.01], [4.825, 1.285, 20.942], [2.373, 5.538, 15.452], [8.32, 0.88, 20.974], [8.729, 1.317, 17.43], [4.807, -0.032, 17.42], [0.992, 4.185, 13.952]]}, "notes_on_the_results": {"known_limit": "Where our DFT code holds a lanthanide's 4f shell in the core, it uses pslibrary's PAW files with an added f projector. That projector was set by agreement with VASP, so a repeat in VASP isn't wholly independent. "}, "run_times": ["melt and quench of 2 cells with the learned potential PET-MAD, 64 runs (170 atoms): 2,460 to 6,256 s each on 4 vCPUs (AMD EPYC, Intel Xeon).", "r²SCAN relaxation in our DFT code, 127 runs (170 atoms): 142 to 1,276 s each on 16 vCPUs (AMD EPYC, Intel Xeon).", "HSE06 single point in our DFT code, 4 runs (170 atoms): 620 to 1,234 s each on 16 vCPUs (AMD EPYC, Intel Xeon)."]}